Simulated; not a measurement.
{"formula": "AuAlSe2", "space_group": "Ibam", "property": "large polarons", "method": {"name": "r²SCAN+rVV10, by Fröhlich's model and Feynman's solution of it, from the band masses, the Born charges and the vibrations at Γ, with the response to a field in r²SCAN", "program": "dft", "known_error": "In our tests on six simple semiconductors and halides, the electrons' coupling lay within 20% of the value that follows from measurements in five (listed by Devreese, arXiv:cond-mat/0004497) and was half of it in CuCl (whose measured phonon we took from memory), and holes, edges of d or f bands and compounds of Pb, Bi or Po weren't tested."}, "notes": ["Spin–orbit coupling is left out. Where an edge is made of the levels of Au or Se, other than s levels, it can change that carrier's mass severalfold, and the other values change with the mass.", "Masses are in electron masses, at the polar phonons' energy from each band edge, and α is the Fröhlich coupling. The model leaves out short-range forces, which can trap a carrier whatever its α.", "Here k is in the reciprocal vectors of the cell that is given.", "The remaining notes are on the crystal's structure and ground state.", "The gap in r²SCAN+rVV10 is typically 20 to 30% too narrow, by our tests.", "With spin–orbit coupling a gap in r²SCAN+rVV10 is usually too narrow, so it needn't be nearer the real one than the gap without."], "caution": "The crystal's structure or ground state is in some doubt; see the notes after the results.", "values": {"electron_frohlich_coupling": 0.24, "electron_polaron_binding_meV": 10, "electron_polaron_mass_m_e": 0.3, "hole_frohlich_coupling": 0.257, "hole_polaron_binding_meV": 11, "hole_polaron_mass_m_e": 0.32, "mean_longitudinal_polar_phonon_meV": 42}, "structure": {"cell": {"a": 6.598, "b": 9.407, "c": 6.189}, "sites": [["Au", "4c", 0, 0, 0], ["Al", "4b", 0.5, 0, 0.25], ["Se", "8j", 0.1911, 0.3551, 0]], "relaxed_in": "r²SCAN+rVV10", "starting_structure": "a guess, made by putting other elements into another crystal's structure, and relaxing or resizing it with learned potentials"}, "ground_state": {"method": "r²SCAN+rVV10", "program": "dft", "energy_above_hull_meV_per_atom": 1, "magnetic_order": "none"}, "notes_on_the_results": {"notes": ["ε∞ is 6.78 and ε₀ is 8.18, and 1/ε∞ − 1/ε₀, as a mean over directions, is 0.0242. The longitudinal polar modes that screen most lie at about 45 meV.", "Electrons, at a point near k = (0, 0.19, 0): the conductivity mass is 0.29, and α uses ⟨√m⟩² = 0.29. Summed over the polar modes, α is 0.24, and with a mean phonon of 43 meV the length √(ħ/2mω) is 17.5 Å. The polaron is bound by 10.2 meV, and its mass is 0.30.", "Holes, at the zone-boundary point k = (0, 1, 0): the conductivity mass is 0.31, and α uses ⟨√m⟩² = 0.36. Summed over the polar modes, α is 0.26, and with a mean phonon of 42 meV the length √(ħ/2mω) is 15.9 Å. The polaron is bound by 10.9 meV, and its mass is 0.32. With the band's anisotropy, the coupling is taken to add to the polaron's mass as α = 0.32 would in a round band. By direction and band, the masses run from about 0.15 to 0.81 or more, so one mass stands for them only roughly.", "The remaining notes are on the crystal's structure and ground state.", "Only estimates put some other structures of this formula higher, so one may still be lower. They rest partly on a stored DFT result in the DFT code's r²SCAN+D4, shifted by a fit to the scale of the DFT code's r²SCAN+rVV10, and partly on a structure that a learned potential relaxed, and DFT didn't."]}, "run_times": {"this_property": ["r²SCAN+rVV10 finite-difference Γ-point phonons with their ground state (8 atoms, 72 k-points): 29 s on 16 vCPUs (AMD EPYC).", "r²SCAN DFPT permittivity and Born charges with their ground state (8 atoms, 72 k-points, further k-points of its own for the field's response): 27 s on 16 vCPUs (AMD EPYC).", "r²SCAN+rVV10 single point with band energies (8 atoms, 48 k-points, bands at 99 k-points): 7 s on 16 vCPUs (AMD EPYC).", "r²SCAN+rVV10 single point with band energies, 3 runs (8 atoms, 48 k-points): from 7 s (bands at 1 k-point) to 14 s (bands at 56 k-points) on 4 vCPUs (AMD EPYC), summing to 29 s.", "Together these used 19 vCPU-minutes."]}}